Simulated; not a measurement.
{"formula": "TiPd2Zn", "space_group": "I4/mmm", "property": "electric field gradients and quadrupole couplings", "method": {"name": "r²SCAN", "program": "our DFT code", "known_error": "In our tests on 74 crystals, 83 quadrupole couplings of various elements lay typically 10% from the measured ones, and within 25% four times in five, though small ones can be far off."}, "notes": ["The gradients are for atoms at rest. Vzz is the tensor's principal value of largest size. A coupling is the size of eQVzz/h, for the isotope's tabulated quadrupole moment Q (Stone, IAEA, INDC(NDS)-0833, 2021).", "The gradient at Pd is what is left of large parts that cancel. In our repeats of gradients over 0.3 × 10²¹ V/m² that passed our other checks, our DFT code's and VASP's sizes differed by over a quarter at 3 of 36 sites of Pd and 12 of 55 of Pt."], "caution": "Some of these results are doubtful; see the notes after them.", "values": {"sites": {"Ti": {"Vzz_1e21_V_per_m2": 0.2, "asymmetry": 0.0, "isotope": "49Ti", "quadrupole_coupling_size_MHz": 1.17, "highest_NQR_line_MHz": 0.25}, "Pd": {"Vzz_1e21_V_per_m2": -2.5, "asymmetry": 0.0, "isotope": "105Pd", "quadrupole_coupling_size_MHz": 39.9, "highest_NQR_line_MHz": 12.0}, "Zn": {"Vzz_1e21_V_per_m2": -0.77, "asymmetry": 0.0, "Vzz_axis": "along c", "isotope": "67Zn", "quadrupole_coupling_size_MHz": 2.28, "highest_NQR_line_MHz": 0.685}}}, "structure": {"cell": {"a": 3.953, "c": 7.437}, "sites": [["Ti", "2a", 0, 0, 0], ["Pd", "4d", 0, 0.5, 0.25], ["Zn", "2b", 0, 0, 0.5]], "relaxed_in": "r²SCAN", "starting_structure": "a calculated one from the Alexandria database"}, "ground_state": {"method": "r²SCAN", "program": "our DFT code", "energy_above_hull_meV_per_atom": 0, "magnetic_order": "none"}, "notes_on_the_results": {"notes": ["At Ti and Pd, a coarser mesh of k-points may change the gradient by up to a quarter, or by 0.04 × 10²¹ V/m² where it is small.", "The remaining notes are on the crystal's structure and ground state.", "Learned potentials relaxed some other structures of this formula and put them higher, and DFT didn't calculate them, so one may still be lower."]}, "run_times": {"this_property": ["Our DFT code, r²SCAN single point with electric field gradients (4 atoms, 18,000 k-points): 20 s on 16 vCPUs (AMD EPYC).", "Our DFT code, r²SCAN single point with electric field gradients (4 atoms, 6,912 k-points): 29 s on 4 vCPUs (AMD EPYC).", "Together these used 7.3 vCPU-minutes."]}}